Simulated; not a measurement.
{"formula": "Ra2AmSbO6", "space_group": "R-3m", "property": "band gap", "method": {"name": "HSE06, without phonons or spin–orbit coupling", "program": "our DFT code", "known_error": "We have no test on such magnets, and in our tests on four magnetic dioxides of actinides HSE06 missed the measured gap by 0.3 eV on average."}, "notes": ["The least direct gap is taken within one spin.", "With americium this gap may depend on the code: in our one test, of its diiodide, VASP's was 0.4 eV narrower than our DFT code's.", "HSE06 with spin–orbit coupling isn't set up here for magnets.", "Spin–orbit coupling, which is left out, splits a partly filled f shell, and may change this gap markedly.", "Coordinates of k are in the reciprocal axes of the conventional cell.", "The remaining notes are on the crystal's structure and ground state.", "Nearly all the compounds of Am and Ra from which the hull is built are copies of like elements' compounds, so a missing competing phase is likelier than usual.", "A partly filled 5f shell has several states in r²SCAN, and a calculation can end in one that is up to 0.1 eV per atom above the lowest, with another gap and another ranking of the magnetic orders. In our tests against measurement, r²SCAN bound trivalent americium too weakly, by about 0.8 eV for each Am atom, and tetravalent by 0.4. So it can make americium divalent where it really isn't.", "The ground state's moments on americium are the spins alone, without the orbital moments that spin–orbit coupling brings. In trivalent americium, the usual kind, the orbital moment cancels the spin, so americium may really have no moment.", "r²SCAN puts the filled 5f levels of americium too high and the empty ones too low, so the real gap may be much wider than r²SCAN's, as it was by 1.5 to 2 eV in our tests of three dioxides.", "The ground state's two gaps alone don't show whether spin–orbit coupling has inverted the bands.", "r²SCAN can choose the wrong magnetic order, or give one to a crystal that really has none."], "caution": "The crystal's structure or ground state is in some doubt; see the notes after the results.", "values": {"band_gap_eV": 2.66, "gap_type": "indirect", "valence_top_at": "zone-boundary point k = (0.5, 0, 0.5)", "conduction_bottom_at": "zone-boundary point k = (0, 0, 1.5)", "least_direct_gap_eV": 2.71, "least_direct_gap_at": "zone-boundary point k = (0, 0, 1.5)", "band_gap_with_spin_orbit_eV": null}, "structure": {"cell": {"a": 6.132, "c": 14.922}, "sites": [["Ra", "6c", 0, 0, 0.2503], ["Am", "3a", 0, 0, 0], ["Sb", "3b", 0, 0, 0.5], ["O", "18h", 0.1543, 0.8457, 0.5775]], "relaxed_in": "r²SCAN", "starting_structure": "a guess, made by putting other elements into another crystal's structure, with its cell estimated from like compounds, by learned potentials and a fit to DFT's volumes"}, "ground_state": {"method": "r²SCAN", "program": "our DFT code", "energy_above_hull_meV_per_atom": 0, "band_gap_eV": 0.21, "band_gap_with_spin_orbit_eV": 0.1, "magnetic_order": "ferromagnetic", "kind_of_order_is_decided_in_this_method": false}, "notes_on_the_results": {"notes": ["Both edges belong to the majority spin.", "The remaining notes are on the crystal's structure and ground state.", "The crystal's structure is within 0.1 Å of space group Fm-3m.", "The crystal's relaxation began in space group R-3 with 10 atoms in the primitive cell, and ended within 0.03 Å of the higher symmetry of space group R-3m.", "The magnetic order is undecided, since the lowest states are too close to rank with confidence.", "The gap depends on the order: in r²SCAN and on the same k-points, another state, with opposed spins and no net moment, has a gap that is 0.23 eV wider."]}, "run_times": {"this_property": ["Our DFT code, HSE06 single point with band energies, 2 runs (10 atoms, 50 k-points, bands at 2 k-points, spin-polarised): 1.8 to 5.6 min each on 16 vCPUs.", "Our DFT code, PBEsol+U single point, 3 runs (10 atoms, 16 k-points, spin-polarised): 10 to 20 s each on 4 vCPUs (Intel Xeon), summing to 40 s.", "Our DFT code, PBEsol+U search for the lowest filling of the orbitals (10 atoms, 16 k-points, spin-polarised, light settings): 39 s on 4 vCPUs (Intel Xeon).", "Together these used 2.1 vCPU-hours."]}}